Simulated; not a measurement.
{"formula": "Ru5Ir", "space_group": "P-62m", "property": "orbital make-up of the electronic states", "method": {"name": "r²SCAN, with Löwdin's projections of the states", "program": "our DFT code", "known_error": "In our tests on 61 crystals, our DFT code and VASP agreed within 0.05 eV on a centre and 1 point on a share nine times in ten, but another choice of orbitals often changes a share by 10 to 60% of itself, and typically moves a centre by 0.1 eV, or by 0.3 for an early metal's d and 0.7 for a metal's p."}, "notes": ["Our DFT code projects the states on free atoms' orbitals, made orthogonal by Löwdin's method, and our own script averages over energy, so counts and shares are approximate.", "A shell's centre is the mean energy of the middle 80% of its filled states, over all its element's atoms, and its marks are the means around their 10% and 90% points. Its count includes its share of the bonds, so a formally empty shell has one too.", "Energies are from the Fermi level, and states are counted down to −12 eV. A shell may have gaps between its marks, so its centre is a mean and needn't be a level. Weight in a distant band can pull a mark far out, and the centre too.", "Densities of states are of both spins, and are converged to about 5%, except beside narrow peaks and in dips. Those at the Fermi level are averaged over about 0.1 eV, so beside a steep edge they take in its tail.", "The rest of the states lies in shells that aren't named, such as most elements' outer s, or in no orbital, as between the atoms. Most metals' empty p shells aren't projected on, so their neighbours' counts and shares take in part of that weight.", "These states are calculated without spin–orbit coupling, which would split Ir 5d."], "values": {"filled_shells": {"Ru 4d": {"electrons_per_atom": 7.1, "centre_eV": -3.35, "lower_mark_eV": -6.0, "upper_mark_eV": -0.9}, "Ir 5d": {"electrons_per_atom": 7.8, "centre_eV": -4.04, "lower_mark_eV": -6.2, "upper_mark_eV": -1.2}}, "states_at_the_fermi_level_per_eV_per_atom": 0.72, "mean_states_per_eV_per_atom_in_ranges_from_the_fermi_level": {"−1.5 to 0 eV": 0.86, "−0.3 to 0 eV": 0.81, "0 to 0.3 eV": 0.72, "0 to 1.5 eV": 1.22}, "shares_at_the_fermi_level_percent": {"Ru 4d": 81, "Ir 5d": 13, "the rest": 6}, "states_at_the_fermi_level_per_eV_per_atom_of_its_element": {"Ru 4d": 0.7, "Ir 5d": 0.56}}, "structure": {"cell": {"a": 4.693, "c": 4.278}, "sites": [["Ru", "2c", "1/3", "2/3", 0], ["Ru", "3g", 0.3353, 0, 0.5], ["Ir", "1a", 0, 0, 0]], "relaxed_in": "r²SCAN", "starting_structure": "a calculated one from the Alexandria database"}, "ground_state": {"method": "r²SCAN", "program": "our DFT code", "energy_above_hull_meV_per_atom": 0, "magnetic_order": "none"}, "notes_on_the_results": {"notes": ["Within 1.5 eV of the Fermi level the density of states, per eV and atom and averaged over about 0.1 eV, is highest (1.97) at the upper end of that range. Within 1.5 eV of the Fermi level it is lowest (0.68) at −0.50 eV."]}, "run_times": {"this_property": ["Our DFT code, r²SCAN single point with density of states (6 atoms, 648 k-points, 3,840-point k-mesh for the density of states): 35 s on 4 vCPUs (AMD EPYC)."]}}